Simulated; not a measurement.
{"material": "amorphous Si₀.₈B₀.₂O₁.₉ on InGaAs₂", "family": "amorphous insulators on silicon, germanium and other cubic channels", "design": {"channel": "InGaAs2", "host": "Si", "guest": "B", "share": 0.2, "nitrogen": 0}, "what": "one cell of amorphous Si₀.₈B₀.₂O₁.₉", "formula": "B8O76Si32", "method": "Quenched from the melt with the learned potential PET-MAD, which also gave the vibrations, and relaxed with its cell in r²SCAN (our DFT code). The gap with vibrations is from one snapshot, so its difference from the gap at rest is noisy. A gap is at Γ. It passes over one filled level for every 20 anions, and up to as many empty ones that are spread over fewer than ten atoms. The optical permittivity is from r²SCAN in VASP.", "check_against_measurements": {"summary": "This method failed its check, against internal photoemission from one group on 12 channels and photoemission from seven groups on silicon. Between channels, a change in the insulator's conduction edge over the channel's valence edge was 0.68 eV off (root mean square), where 0.5 was allowed and predicting no change gives 0.70. A change of insulator was 0.69 eV off for electrons, against 0.64, and 0.87 for holes, against 0.92. Without silica, both were about twice as far off as predicting no change. Against internal photoemission, the conduction edges of insulators other than silica lay 0.5 eV too low on silicon, on average, and 0.5 eV too high on germanium. Barriers for holes were 0.7 eV too high on average, and Al₂O₃'s and HfO₂'s on silicon 0.9 to 2.3 eV too high. Nine of the alloy channels weren't compared, SiGe among them. The channel's gap, which the barrier for electrons subtracts, is unchecked, as are the density, the permittivity and the bonds.", "properties": {}}, "caveats": ["By our own rule, a cell is partly crystallised if its cations' strongest Bragg peak is over half a perfect crystal's. Glassy ones have 0.15 to 0.4 of it, and some lie between.", "The hybrid's gaps of these glasses can miss those of real films by about 2 eV either way. Silica's is 9.9 eV against a measured 8.9 (Afanas'ev and Stesmans, 2000)."], "quench_ps": 13.8, "partly_crystallised": false, "density_g_cm3": 2.115, "optical_permittivity_zz": 2.12, "gap_ev": {"r2scan": 6.492, "hse06": 7.6, "dielectric_dependent_pbe0": 10.692, "dielectric_dependent_pbe0_with_vibrations": 10.167}, "cations": {"B": {"anions_around": 3.0, "median_bond_angstrom": 1.369}, "Si": {"anions_around": 4.0, "median_bond_angstrom": 1.623}}, "largest_force_left_ev_angstrom": 0.022, "structure_from_learned_potential": {"lattice_angstrom": [[11.98, 0.0, 0.0], [0.0, 11.98, 0.0], [0.0, 0.0, 11.98]], "sites_fractional": [["O", 0.8672, 0.0004, 0.8749], ["B", 0.2093, 0.0342, 0.7422], ["O", 0.4387, 0.9297, 0.5844], ["O", 0.7605, 0.1856, 0.8331], ["Si", 0.8947, 0.4734, 0.8773], ["O", 0.9421, 0.1497, 0.0433], ["Si", 0.859, 0.5598, 0.5018], ["O", 0.7637, 0.5144, 0.5857], ["Si", 0.4618, 0.6828, 0.79], ["O", 0.3443, 0.2328, 0.7486], ["O", 0.3584, 0.7294, 0.508], ["Si", 0.5738, 0.606, 0.9824], ["O", 0.2163, 0.6811, 0.345], ["Si", 0.6118, 0.1471, 0.1376], ["O", 0.0669, 0.9924, 0.9562], ["O", 0.7455, 0.1567, 0.1337], ["Si", 0.344, 0.6677, 0.3874], ["Si", 0.4702, 0.0606, 0.562], ["O", 0.5688, 0.0608, 0.4714], ["Si", 0.1733, 0.785, 0.0305], ["O", 0.2182, 0.3808, 0.7945], ["O", 0.5001, 0.1578, 0.8823], ["O", 0.4414, 0.9454, 0.8998], ["O", 0.0075, 0.5465, 0.8677], ["O", 0.2146, 0.2864, 0.616], ["Si", 0.8862, 0.0819, 0.6182], ["O", 0.5655, 0.7835, 0.4724], ["O", 0.3618, 0.2391, 0.1322], ["Si", 0.9813, 0.7334, 0.1694], ["O", 0.8596, 0.1209, 0.4916], ["O", 0.9153, 0.4603, 0.4293], ["Si", 0.1615, 0.2714, 0.3343], ["O", 0.4345, 0.7272, 0.3038], ["O", 0.9201, 0.3425, 0.8532], ["O", 0.5558, 0.2666, 0.1113], ["O", 0.2972, 0.5088, 0.1814], ["O", 0.8, 0.5721, 0.2137], ["Si", 0.0218, 0.712, 0.6377], ["Si", 0.3286, 0.8795, 0.8685], ["O", 0.1145, 0.7269, 0.9249], ["O", 0.0404, 0.8094, 0.546], ["Si", 0.5525, 0.7855, 0.3369], ["Si", 0.351, 0.4445, 0.2887], ["O", 0.4578, 0.6004, 0.0553], ["B", 0.2576, 0.3026, 0.7205], ["B", 0.1528, 0.0668, 0.9396], ["Si", 0.8099, 0.5904, 0.0792], ["O", 0.2515, 0.8836, 0.98], ["O", 0.6596, 0.7292, 0.2792], ["O", 0.7423, 0.9937, 0.3542], ["O", 0.8086, 0.5154, 0.7797], ["B", 0.0207, 0.444, 0.3902], ["O", 0.914, 0.6776, 0.064], ["O", 0.2688, 0.3528, 0.342], ["Si", 0.8497, 0.265, 0.7683], ["B", 0.7834, 0.4589, 0.6831], ["O", 0.6469, 0.9945, 0.8574], ["O", 0.1285, 0.6575, 0.7067], ["O", 0.3781, 0.5354, 0.3851], ["O", 0.9581, 0.7412, 0.7577], ["B", 0.1232, 0.6173, 0.3251], ["Si", 0.2324, 0.2243, 0.0961], ["O", 0.4593, 0.3804, 0.2378], ["Si", 0.4642, 0.7978, 0.5613], ["Si", 0.9403, 0.0229, 0.9847], ["O", 0.6871, 0.6374, 0.046], ["O", 0.3989, 0.3795, 0.919], ["O", 0.5571, 0.6982, 0.8849], ["O", 0.4421, 0.5478, 0.7761], ["O", 0.0472, 0.34, 0.354], ["O", 0.1748, 0.0976, 0.8311], ["O", 0.5673, 0.0488, 0.0557], ["O", 0.5348, 0.3392, 0.7575], ["Si", 0.6098, 0.0223, 0.3501], ["Si", 0.3229, 0.5861, 0.0728], ["O", 0.1581, 0.2197, 0.2091], ["O", 0.0745, 0.8185, 0.1184], ["O", 0.3531, 0.7508, 0.8345], ["O", 0.1924, 0.069, 0.6346], ["O", 0.579, 0.1214, 0.2655], ["Si", 0.5373, 0.0355, 0.9249], ["O", 0.9767, 0.9814, 0.6132], ["Si", 0.7853, 0.683, 0.293], ["B", 0.9894, 0.9097, 0.5256], ["O", 0.784, 0.3451, 0.681], ["Si", 0.0542, 0.6658, 0.8243], ["O", 0.2609, 0.7031, 0.0924], ["Si", 0.4935, 0.4381, 0.841], ["O", 0.8402, 0.4852, 0.0007], ["O", 0.5906, 0.4844, 0.9224], ["O", 0.911, 0.1037, 0.2741], ["O", 0.2595, 0.5311, 0.9648], ["Si", 0.7589, 0.0506, 0.8121], ["O", 0.8803, 0.7731, 0.2524], ["O", 0.2658, 0.9368, 0.7625], ["Si", 0.4769, 0.2154, 0.7633], ["O", 0.8752, 0.9715, 0.0948], ["O", 0.8026, 0.6513, 0.4217], ["O", 0.5451, 0.9148, 0.3014], ["O", 0.9496, 0.9361, 0.4212], ["Si", 0.866, 0.1002, 0.1469], ["O", 0.9577, 0.6136, 0.574], ["O", 0.9309, 0.1845, 0.6945], ["B", 0.4571, 0.2966, 0.1599], ["O", 0.2099, 0.1113, 0.0269], ["O", 0.5018, 0.7384, 0.6753], ["Si", 0.8664, 0.0384, 0.3843], ["O", 0.2018, 0.3262, 0.0119], ["O", 0.7751, 0.0317, 0.679], ["O", 0.1018, 0.5266, 0.3909], ["Si", 0.2357, 0.1666, 0.551], ["O", 0.5191, 0.1273, 0.6698], ["O", 0.1702, 0.1771, 0.4326], ["Si", 0.2651, 0.403, 0.921], ["O", 0.0505, 0.6404, 0.2404], ["O", 0.3635, 0.1326, 0.5197]]}, "structure_after_r2scan": {"lattice_angstrom": [[12.005, -0.165, -0.051], [-0.165, 12.061, -0.072], [-0.051, -0.072, 11.937]], "sites_fractional": [["O", 0.8655, 0.0059, 0.8781], ["B", 0.2104, 0.026, 0.7396], ["O", 0.4393, 0.9297, 0.5867], ["O", 0.7567, 0.1863, 0.8371], ["Si", 0.8899, 0.4788, 0.8746], ["O", 0.9448, 0.1512, 0.0493], ["Si", 0.868, 0.555, 0.4916], ["O", 0.7763, 0.502, 0.5744], ["Si", 0.4549, 0.6813, 0.7888], ["O", 0.3434, 0.2245, 0.7565], ["O", 0.3533, 0.7348, 0.5004], ["Si", 0.5692, 0.6127, 0.9802], ["O", 0.2163, 0.683, 0.3337], ["Si", 0.6146, 0.1497, 0.1445], ["O", 0.0642, 0.9925, 0.9619], ["O", 0.7484, 0.1576, 0.1393], ["Si", 0.3425, 0.6701, 0.3802], ["Si", 0.4732, 0.0595, 0.5648], ["O", 0.5735, 0.0601, 0.477], ["Si", 0.172, 0.786, 0.0319], ["O", 0.2175, 0.3698, 0.7962], ["O", 0.502, 0.1579, 0.8876], ["O", 0.4412, 0.9446, 0.903], ["O", 0.0056, 0.5491, 0.8659], ["O", 0.2198, 0.2757, 0.6172], ["Si", 0.8851, 0.0833, 0.6247], ["O", 0.5632, 0.7855, 0.4743], ["O", 0.3664, 0.2373, 0.1323], ["Si", 0.9805, 0.7374, 0.1699], ["O", 0.8627, 0.1226, 0.4975], ["O", 0.9235, 0.4607, 0.414], ["Si", 0.1658, 0.2649, 0.3333], ["O", 0.4371, 0.7268, 0.2993], ["O", 0.9135, 0.3479, 0.8579], ["O", 0.5612, 0.2681, 0.1205], ["O", 0.2955, 0.509, 0.178], ["O", 0.7949, 0.579, 0.2085], ["Si", 0.0225, 0.7135, 0.635], ["Si", 0.3282, 0.8772, 0.87], ["O", 0.1082, 0.7317, 0.9252], ["O", 0.0396, 0.8161, 0.5508], ["Si", 0.5538, 0.7876, 0.338], ["Si", 0.3497, 0.4462, 0.2853], ["O", 0.4527, 0.6057, 0.0511], ["B", 0.2589, 0.292, 0.724], ["B", 0.153, 0.0624, 0.9381], ["Si", 0.8036, 0.6011, 0.0747], ["O", 0.251, 0.8839, 0.981], ["O", 0.6627, 0.7351, 0.2841], ["O", 0.7444, 0.9944, 0.3583], ["O", 0.8096, 0.5152, 0.7709], ["B", 0.0283, 0.4383, 0.3788], ["O", 0.9089, 0.6885, 0.0618], ["O", 0.2722, 0.35, 0.3389], ["Si", 0.8456, 0.2662, 0.7724], ["B", 0.7876, 0.4531, 0.6757], ["O", 0.645, 0.9953, 0.8622], ["O", 0.1284, 0.6645, 0.7073], ["O", 0.3738, 0.5392, 0.3823], ["O", 0.954, 0.7364, 0.753], ["B", 0.1243, 0.6155, 0.3129], ["Si", 0.2369, 0.2203, 0.0956], ["O", 0.4591, 0.3869, 0.235], ["Si", 0.46, 0.7992, 0.5601], ["Si", 0.9396, 0.0256, 0.9892], ["O", 0.6823, 0.6493, 0.0442], ["O", 0.3972, 0.3812, 0.9234], ["O", 0.554, 0.7007, 0.8804], ["O", 0.4358, 0.5458, 0.7773], ["O", 0.0522, 0.3308, 0.3553], ["O", 0.1702, 0.0866, 0.827], ["O", 0.5668, 0.0518, 0.0611], ["O", 0.5303, 0.3398, 0.7614], ["Si", 0.613, 0.0233, 0.3546], ["Si", 0.3184, 0.5864, 0.0695], ["O", 0.1622, 0.2112, 0.2079], ["O", 0.0775, 0.8211, 0.1225], ["O", 0.3494, 0.7484, 0.8372], ["O", 0.1967, 0.059, 0.6306], ["O", 0.5839, 0.1227, 0.2725], ["Si", 0.537, 0.0367, 0.9296], ["O", 0.9739, 0.9845, 0.6211], ["Si", 0.7859, 0.686, 0.2934], ["B", 0.9885, 0.9143, 0.532], ["O", 0.7809, 0.3401, 0.6811], ["Si", 0.051, 0.6683, 0.8223], ["O", 0.2567, 0.7014, 0.0895], ["Si", 0.4895, 0.4398, 0.8427], ["O", 0.831, 0.4972, 0.9945], ["O", 0.5875, 0.4908, 0.9229], ["O", 0.9143, 0.1048, 0.2793], ["O", 0.2541, 0.5276, 0.9618], ["Si", 0.7565, 0.0522, 0.8158], ["O", 0.8835, 0.7761, 0.2563], ["O", 0.268, 0.932, 0.7622], ["Si", 0.4764, 0.2138, 0.7689], ["O", 0.8732, 0.9737, 0.0981], ["O", 0.8057, 0.6463, 0.4191], ["O", 0.5465, 0.916, 0.3038], ["O", 0.9504, 0.9402, 0.4266], ["Si", 0.8674, 0.1018, 0.1518], ["O", 0.9681, 0.6129, 0.5626], ["O", 0.929, 0.1864, 0.7031], ["B", 0.4604, 0.2985, 0.162], ["O", 0.2175, 0.1096, 0.0206], ["O", 0.4911, 0.7351, 0.6725], ["Si", 0.8691, 0.0403, 0.3892], ["O", 0.2034, 0.3227, 0.016], ["O", 0.7722, 0.0324, 0.6821], ["O", 0.1114, 0.519, 0.3705], ["Si", 0.2403, 0.1582, 0.5494], ["O", 0.5194, 0.1273, 0.6749], ["O", 0.1761, 0.171, 0.43], ["Si", 0.2634, 0.3989, 0.9229], ["O", 0.0454, 0.6402, 0.235], ["O", 0.3681, 0.1285, 0.5194]]}, "run_times": ["r²SCAN and HSE06 on the channel's crystal in our DFT code (8 atoms): 279 s on 16 vCPUs (AMD EPYC).", "melt, quench and vibrations of the glass with PET-MAD, 6 runs (116 atoms): 1,017 to 2,958 s each on 4 vCPUs (AMD EPYC, Intel Xeon).", "r²SCAN relaxation of the glass in our DFT code, 6 runs (116 atoms): 87 to 425 s each on 16 vCPUs (AMD EPYC, Intel Xeon).", "levels of the glass in our DFT code, once with HSE06 and twice with dielectric-dependent PBE0, 6 runs (116 atoms): 215 to 599 s each on 16 vCPUs (AMD EPYC, Intel Xeon).", "melt and quench of the insulator on the channel with PET-MAD, 10 runs (274 atoms): 664 to 2,406 s each on 16 vCPUs (AMD EPYC, Intel Xeon).", "r²SCAN relaxation of the stack in our DFT code, 10 runs (274 atoms): 222 to 612 s each on 16 vCPUs (AMD EPYC, Intel Xeon)."]}